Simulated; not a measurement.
{"formula": "FeAs2", "space_group": "Pnnm", "property": "large polarons", "method": {"name": "r²SCAN, by Fröhlich's model and Feynman's solution of it, from the band masses, the Born charges and the vibrations at Γ", "program": "dft", "known_error": "In our tests on six simple semiconductors and halides, the electrons' coupling lay within 20% of the value that follows from measurements in five (listed by Devreese, arXiv:cond-mat/0004497) and was half of it in CuCl (whose measured phonon we took from memory), and holes, edges of d or f bands and compounds of Pb, Bi or Po weren't tested."}, "notes": ["Spin–orbit coupling is left out. Where the edge is made of the p, d or f levels of As, it can change a mass severalfold, and the other values change with the mass.", "Masses are in electron masses, at the polar phonons' energy from each band edge, and α is the Fröhlich coupling. The model leaves out short-range forces, which can trap a carrier whatever its α.", "Here k is in the reciprocal vectors of the cell that is given."], "caution": "Some of these results are doubtful; see the notes after them.", "structure": {"cell": {"a": 5.25, "b": 5.966, "c": 2.873}, "sites": [["Fe", "2a", 0, 0, 0], ["As", "4g", 0.1787, 0.363, 0]], "relaxed_in": "r²SCAN", "starting_structure": "a measured one from the Crystallography Open Database"}, "values": {"electron_frohlich_coupling": 0.372, "electron_polaron_binding_meV": 15, "electron_polaron_mass_m_e": 1.4, "hole_frohlich_coupling": null, "hole_polaron_binding_meV": null, "hole_polaron_mass_m_e": null, "mean_longitudinal_polar_phonon_meV": 41}, "ground_state": {"method": "r²SCAN", "program": "dft", "energy_above_hull_meV_per_atom": 0, "magnetic_order": "none"}, "notes_on_the_results": {"notes": ["ε∞ is 21.79 and ε₀ is 35.2, and 1/ε∞ − 1/ε₀, as a mean over directions, is 0.0175. The longitudinal polar modes that screen most lie between 34 and 46 meV.", "Electrons, at a point near k = (0, 0, 0.27): the conductivity mass is 1.3, and α uses ⟨√m⟩² = 1.4. Summed over the polar modes, α is 0.37, and with a mean phonon of 41 meV the length √(ħ/2mω) is 8.0 Å. The polaron is bound by 15.4 meV, and its mass is 1.4. With the band's anisotropy, the coupling is taken to add to the polaron's mass as α = 0.42 would in a round band. By direction and band, the masses run from about 0.96 to 3.0 or more, so one mass stands for them only roughly.", "Holes, at a point near k = (0, 0.48, 0.2): the conductivity mass is 2.2, and α uses ⟨√m⟩² = 2.1, over 2 bands. Summed over the polar modes, α is 0.46, and with a mean phonon of 41 meV the length √(ħ/2mω) is 6.6 Å. The polaron is bound by 19.0 meV, and its mass is 2.4. With the band's anisotropy, the coupling is taken to add to the polaron's mass as α = 0.55 would in a round band. By direction and band, the masses run from about 0.89 to 6.5 or more, so one mass stands for them only roughly. None of these numbers for the holes counts as a value, since in r²SCAN another valley, or a flat stretch of the band, lies within 0.05 eV of their edge, and the model leaves that out.", "With so narrow a calculated gap, ε∞ and a light band's mass can be far off, and the polarons' values with them.", "The remaining notes are on the crystal's structure and ground state.", "At its size, the gap in r²SCAN is typically 20 to 40% too narrow, by our tests, and can be under half the real one."]}, "run_times": {"this_property": ["r²SCAN DFPT Γ-point phonons, permittivity and Born charges with their ground state (6 atoms, 440 k-points, 1,760-point k-mesh for the field's response in a reduced basis): 6.9 min on 16 vCPUs (AMD EPYC).", "r²SCAN single point with band energies, 6 runs (6 atoms, 270 k-points): from 7 s (bands at 1 k-point) to 16 s (bands at 204 k-points) on 4 vCPUs (Intel Xeon), summing to 66 s.", "Together these used 1.9 vCPU-hours."]}}